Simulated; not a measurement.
{"step": "(CH3)3CNH2* → (CH3)3CNH* + H*", "face": "Mo(110)", "about": "Part of a network of reactions for the thermal atomic layer deposition of Mo on itself. The slab was cut from the crystal at rev-vdW-DF2's lattice (a = 3.149 Å), and is 6.7 Å thick, with its lowest 50% of atoms held. In rev-vdW-DF2's tests of this slab with Cl, CO and an adatom, a finer k-mesh than the energies' moved an energy of adsorption by up to 0.03 eV (1.5%), a wider cell (where the site was the same) by 0.02 eV (0.8%), and more held layers by 0.02 eV (0.9%), where the percentages are of those energies' mean size. ", "method": "Plane-wave PAW DFT in our DFT code. rev-vdW-DF2 made the structures and vibrations, from starts that learned potentials proposed, and r²SCAN+rVV10, optB88-vdW and RPBE are single points on those structures. optB88-vdW is close kin to rev-vdW-DF2, so their agreement shows little, and RPBE has no dispersion, so it binds large fragments too weakly. A star marks what is adsorbed. Each fragment is alone in its cell on a clean face, where a film that grows is crowded and rough. Energies are electronic, with no zero-point energy unless they say so. The slab is Mo64, with its lowest 32 atoms held, in a cell of 1.12 nm² by 25 Å, with a dipole correction. Its k-mesh is 2×2 shifted for structures and 3×3 for energies, which are extrapolated from a Gaussian smearing of 0.2 eV. Each energy had a search for lower electronic states. rev-vdW-DF2's also tested for a magnet, and the other methods have spin only where it found one. Wavenumbers are with the slab held still, so by the reduced mass the stretch of a bond to one of its atoms is too low, by up to about half where that atom is much the lighter. Reactants and products are each at their lowest found, and apart, from runs that aren't among those timed here. Free molecules and solids were relaxed in rev-vdW-DF2 too, in cells and meshes of their own, and each method has one cutoff for them and the slab. Atoms count as bonded within 1.22 times the sum of their covalent radii plus 0.1 Å, and hollows of different stacking aren't told apart.", "search": "The learned potential PET-MAD began 18 scans and 40 guesses with the bonds half made, and refined the lowest, which it also tried at 24 other places. DFT tried 3 of the lowest paths, and a lower one may exist. Moves between sites and conformers are taken to be faster than the step. One calculator jumped between all these structures, which is the likely cause of any warning on its trajectory's energy.", "known_errors": ["Against 15 barriers of small molecules on Ru, Rh, Ir and NiAl, derived from measurements (three are those of functionals that match molecular beams, one of them RPBE), the mean absolute error was 0.41 eV (46% of the mean size) in rev-vdW-DF2, 0.50 (55%) in r²SCAN+rVV10, 0.35 (39%) in optB88-vdW and 0.16 (18%) in RPBE. On average rev-vdW-DF2 put the 7 from the gas 0.56 eV (77%) too low, the 5 splittings on the surface 0.29 eV (31%) too low and the 3 recombinations 0.28 eV (22%) too high. In rev-vdW-DF2, 29 differences between them of over 0.2 eV (0.87 on average) were 58% off, and 86% had the right sign. So rev-vdW-DF2 missed our pass mark (0.2 eV and 25%, with differences under 50% off and 85% right in sign). RPBE met it. Trends between faces are barely tested. No measured case had a halogen, a precursor or a large ligand, or was on Mo or a silicide.", "A random 162 steps were searched again on PET-MAD alone, about three times as hard and from another seed. In rev-vdW-DF2 its top was over 0.1 eV lower (about 14% of a typical barrier) in 24, and that much higher in 11. Only 10 of the lower ones were converged saddles that lead to the products, and those were at most 0.5 eV lower.", "As a test of the program alone, VASP made r²SCAN+rVV10 single points on the same structures for 1099 steps of smaller fragments without spin. Its barriers differed from our DFT code's by a mean 0.004 eV (0.6% of their mean size), and by at most 0.03."], "outcome": "The top is a saddle that was converged on DFT's forces, with a negative curvature along its mode. DFT relaxations from its two sides gave the structures before and after it. Those could stop at 0.05 eV/Å, so either may be a shelf and no true minimum.", "top_above_the_reactants_eV": {"rev-vdW-DF2": 0.67, "r²SCAN+rVV10": 0.68, "optB88-vdW": 0.75, "RPBE": 0.92, "range": "0.25 eV, 33% of their mean size (0.08 eV without RPBE)"}, "top_above_the_free_molecule_eV": {"rev-vdW-DF2": -0.67, "r²SCAN+rVV10": -0.81, "optB88-vdW": -0.65, "RPBE": 0.56, "range": "1.37 eV, 204% of their mean size (0.16 eV without RPBE)", "signs": "differ, but only by RPBE's"}, "reaction_energy_eV": {"rev-vdW-DF2": -0.88, "r²SCAN+rVV10": -0.97, "optB88-vdW": -0.83, "RPBE": -0.57, "range": "0.40 eV, 49% of their mean size (0.14 eV without RPBE)", "signs": "agree"}, "rates": {"about": "By transition-state theory, at kT/h over the highest in free energy of the top and the two sides, with no tunnelling, diffusion or count of equivalent paths. Where two fragments meet, a constant is per site, and is to be multiplied by both coverages. The adsorbate's atoms vibrate harmonically on a rigid slab, with imaginary modes and those under 50 cm⁻¹ raised to that, which understates the entropy of what is loosely bound.", "°C": [200, 300, 400], "forward": {"rev-vdW-DF2_zero_point_change_to_the_top_eV": -0.2, "rev-vdW-DF2_prefactor_over_the_top_at_300_°C_per_s": "2.9e+12", "log10_rate_constant_per_s": {"rev-vdW-DF2": [7.3, 8.3, 8.9], "r²SCAN+rVV10": [7.2, 8.2, 8.9], "optB88-vdW": [6.5, 7.6, 8.4], "RPBE": [4.7, 6.1, 7.1], "range": [2.6, 2.2, 1.8], "range_without_RPBE": [0.8, 0.7, 0.5]}}, "backward": {"rev-vdW-DF2_zero_point_change_to_the_top_eV": -0.02, "rev-vdW-DF2_prefactor_over_the_top_at_300_°C_per_s": "2.6e+13", "log10_rate_constant_per_s": {"rev-vdW-DF2": [-3.0, -0.1, 2.0], "r²SCAN+rVV10": [-4.0, -0.9, 1.3], "optB88-vdW": [-3.3, -0.3, 1.8], "RPBE": [-2.3, 0.5, 2.5], "range": [1.7, 1.4, 1.2], "range_without_RPBE": [1.0, 0.8, 0.7]}}, "from_the_gas": {"about": "Of an ideal gas that is trapped at every collision, and then either leaves or takes this step, on 15 sites a nm².", "collisions_per_site_and_s_at_10_Pa": [9400.0, 8600.0, 7900.0], "log10_chance_per_collision": {"rev-vdW-DF2": [0.0, 0.0, 0.0], "r²SCAN+rVV10": [0.0, 0.0, 0.0], "optB88-vdW": [0.0, 0.0, 0.0], "RPBE": [-9.0, -8.1, -7.5], "range": [9.0, 8.1, 7.5], "range_without_RPBE": [0.0, 0.0, 0.0]}}}, "in_rev-vdW-DF2": {"apart": {"(CH3)3CNH2*": "N to 1 Mo", "(CH3)3CNH*": "N to 2 Mo", "H*": "H to 3 Mo"}, "along_the_path": {"before": {"eV_against_the_top_on_the_structures_mesh": -0.6, "parting_N14–H16_Å": 1.03, "bonded": "N to 1 Mo"}, "top": {"eV_against_the_top_on_the_structures_mesh": 0.0, "parting_N14–H16_Å": 1.34, "bonded": "N to 2 Mo; H to 1 Mo"}, "after": {"eV_against_the_top_on_the_structures_mesh": -1.59, "parting_N14–H16_Å": 3.51, "bonded": "N to 2 Mo; H to 3 Mo"}}, "at_the_top": {"bonds_to_the_slab_Å": {"N14–Mo(s)": [2.27, 2.39], "H16–Mo(s)": [1.91]}, "own_bonds_Å": {"C1–C5": 1.53, "C5–C6": 1.53, "C5–C10": 1.52, "C5–N14": 1.51, "N14–H16": 1.34}, "bader_charge_e": -0.36, "bader_charges_e": {"C1": 0.02, "C5": 0.31, "C6": 0.01, "C10": -0.04, "N14": -1.04}, "work_function_eV": {"clean": 4.84, "with_it": 3.93}, "d_band_centre_of_the_bonded_atoms_when_clean_eV": -0.21, "largest_move_of_a_slab_atom_Å": 0.12, "wavenumbers_cm-1": "1294i 39 57 72 150 169 212 225 270 289 348 361 443 455 509 588 736 836 901 909 934 961 1014 1016 1155 1181 1209 1293 1328 1350 1373 1393 1426 1431 1436 1450 1461 1541 2748 2858 2926 2932 2993 2997 3003 3008 3016 3204", "structure_Å": "C1 0.00 0.00 4.08; H2 0.29 1.03 4.31; H3 -0.98 0.02 3.57; H4 -0.11 -0.55 5.02; C5 1.05 -0.67 3.19; C6 2.42 -0.69 3.88; H7 3.18 -1.16 3.23; H8 2.76 0.33 4.12; H9 2.36 -1.26 4.82; C10 0.62 -2.09 2.85; H11 1.40 -2.62 2.26; H12 -0.35 -2.09 2.31; H13 0.47 -2.69 3.76; N14 1.20 0.15 1.93; H15 1.66 1.02 2.24; H16 0.13 0.91 1.62; Mo(s) 2.49 -0.21 0.10; Mo(s) -0.24 -0.08 0.03"}}, "notes": ["No barrier was sought between the gas and its adsorbed state."], "run_times": ["a search for a fragment's poses with the learned potential PET-MAD (80 atoms): 191 s on 16 vCPUs (AMD EPYC).", "a search for a step's saddles with the learned potential PET-MAD (80 atoms): 655 s on 16 vCPUs (AMD EPYC).", "rev-vdW-DF2 search for a saddle and its ends in our DFT code, with the learned potential PET-MAD choosing the steps (80 atoms): 899 s on 16 vCPUs (AMD EPYC).", "rev-vdW-DF2 relaxation of a slab in our DFT code (64 atoms): 29 s on 16 vCPUs (AMD EPYC).", "rev-vdW-DF2 single point on a slab in our DFT code, with a search for lower electronic states, 3 runs (64 to 80 atoms): 20 to 363 s each on 16 vCPUs (AMD EPYC).", "r²SCAN+rVV10 single point on a slab in our DFT code, with a search for lower electronic states, 2 runs (64 to 80 atoms): 166 to 184 s each on 16 vCPUs (AMD EPYC).", "optB88-vdW single point on a slab in our DFT code, with a search for lower electronic states, 2 runs (64 to 80 atoms): 41 to 57 s each on 16 vCPUs (AMD EPYC).", "RPBE single point on a slab in our DFT code, with a search for lower electronic states, 2 runs (64 to 80 atoms): 45 to 48 s each on 16 vCPUs (AMD EPYC).", "rev-vdW-DF2 force constants of an adsorbate by finite differences in our DFT code, 3 runs (80 atoms): 386 to 465 s each on 16 vCPUs (AMD EPYC)."]}